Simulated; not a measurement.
{"material": "amorphous SiO₂/largely crystalline HfO₂ with an oxide layer of 50% Mg and 50% V, at 3.6×10¹⁴ cations/cm²", "family": "thinner and thicker dipole layers between amorphous silica and largely crystalline hafnia", "design": {"dopant": "V", "codopant": "Mg", "share": 50, "cations": 4}, "added_cations_1e14_per_cm2": {"Mg": 1.81, "V": 1.81}, "method": "Learned potentials made this structure. NEP89 quenched the two films, and PET-MAD relaxed them, and then, with every mass set to 25 u, melted the middle of the stack at 5000 K, held it at 3200 K for 4.5 ps, cooled it to 1400 K in 9 ps and then to 100 K, and relaxed it. r²SCAN at 500 eV (PAW, Γ point, dipole correction) then relaxed it for up to 12 steps, towards 0.12 eV/Å. Atoms tagged 0 stayed where the potentials put them, and those tagged 2 moved as one body. The undoped stacks' and crystalline oxides' values were calculated beforehand in the DFT code, with the same PAW files. A threshold shift is the vacuum step of a blank, which is the same stack with a layer of HfO₂, less this stack's. The blank's layer has as many cations as this one. What HSE06 adds to the blank is taken from a blank with eight. No cell was tested for whether bonds still join the silica to the hafnia.", "check_against_measurements": "At this dose the method failed its check. With La, Al and Y, mean shifts from the blank were 0.165 V off, where predicting no shift gives 0.166, though the three came out in the measured order. From the stack with no layer, which wasn't the check's zero, they were 0.05 V off. The measured values were interpolated or scaled from other doses, and the other elements and quantities are unchecked at this one. Measured with Mg alone, in other stacks: −0.2 V (Ritzenthaler et al., ICICDT 2015) and −0.5 V (Sato et al., VLSI Symposium 2008), both at unknown doses. No measured shift was compared for V.", "limits": "There is no silicon channel, gate metal or fixed charge, and the layer was put at the interface by hand. The potentials have no explicit long-range electrostatics. PET-MAD's energies favour large dipoles more than r²SCAN's do, so it probably exaggerates differences between layers. The slab's free faces can set its gap. The melt's height is fixed by an assumed volume for each oxide, which the added thickness mostly repeats.", "note": "This is one small glass. Its step scatters from glass to glass by 0.6 to 1.2 V, depending on the layer, so only the mean of many is a prediction. A state's shares are as the DFT code divides it among the atoms, and another division would give other shares.", "zero_of_the_shifts": "The blank only adds HfO₂ to HfO₂, which should shift nothing, yet its vacuum step lies 0.21 ± 0.05 V from that of the stack with no layer, for an unknown cause. So the zero of these shifts is unsure by about that much, and those from the blank were mostly more negative than the measured ones. This layer's mean shift is negative from the blank and positive from the stack with no layer, so the calculation doesn't show which way it moves a threshold.", "threshold_shift_of_all_cells_V": {"mean": -0.188, "standard_error": 0.069, "cells": 125, "mean_from_the_stack_with_no_layer": 0.022}, "r2SCAN": {"vacuum_step_hafnia_less_silica_eV": -1.818, "slab_gap_eV": 1.973, "highest_filled_state_shares": {"O": 0.95, "Si": 0.03, "Hf": 0.01, "V": 0.01, "Mg": 0.01}, "lowest_empty_state_shares": {"O": 0.28, "Si": 0.01, "Hf": 0.01, "V": 0.7, "Mg": 0.01}, "threshold_shift_V": 0.699, "largest_force_left_eV_per_angstrom": 0.807, "dopants": {"Mg": {"effective_coordination_number": 4.07, "oxygen_bond_angstrom": 2.036, "share_of_its_oxygens_on_Si": 0.78, "share_of_its_oxygens_on_Hf": 0.44}, "V": {"effective_coordination_number": 3.91, "oxygen_bond_angstrom": 1.748, "share_of_its_oxygens_on_Si": 0.44, "share_of_its_oxygens_on_Hf": 0.56}}, "Si_O_Si_bridges": 43, "oxygens_on_one_Si": 10, "O_O_bonds": 0}, "HSE06_on_that_structure": {"vacuum_step_hafnia_less_silica_eV": -1.934, "slab_gap_eV": 3.183}, "structure_from_the_learned_potentials": {"cell_angstrom": [10.5, 10.5, 28.0], "elements": "O O O O Si O O Si O O O Si O O Si O O Si O O O O O O O O O O Si O Si O Si O O Si O Si O O O O Si O Si O O Si O O Si Si Si O O Si O O O O O Si Si O Si Si O Si Si Si O O O O O O O O O O O Hf Hf O Hf Hf O O O O O O O O O O O O O Hf O Hf O Hf O O O Hf O O O O Hf O O O O O Hf O Hf O Hf Hf Hf Hf Hf Hf Hf Hf O O O Hf Hf O O Hf O O O Hf O Hf V O O O O O Mg Mg V O O", "tags": "10111101010011110011001101001001100010001001010101010111000000010100100111211111222121211122212122222212121112221111221211211111212212222222111211111111111", "positions_angstrom": [[0.976, 2.041, 9.973], [8.316, 8.392, 5.644], [3.793, 4.852, 12.635], [2.125, 0.544, 12.706], [1.9, 0.192, 14.337], [0.19, 3.008, 12.328], [6.318, 6.711, 5.466], [2.907, 5.3, 13.959], [1.421, 1.264, 5.72], [6.425, 1.052, 10.359], [6.534, 1.057, 6.145], [5.37, 5.598, 6.157], [5.32, 9.105, 10.292], [4.245, 5.094, 9.882], [8.242, 8.707, 11.71], [9.796, 4.092, 14.88], [9.181, 1.003, 5.786], [1.27, 0.757, 9.017], [7.502, 10.058, 12.269], [9.05, 1.331, 10.974], [0.269, 9.429, 5.92], [5.67, 9.144, 5.952], [7.279, 7.413, 11.963], [3.433, 7.482, 9.332], [2.613, 5.385, 7.761], [6.385, 5.009, 11.514], [7.86, 4.992, 8.322], [8.038, 2.604, 7.502], [4.78, 5.39, 11.413], [3.978, 0.631, 5.92], [2.709, 4.539, 6.376], [8.778, 6.05, 10.33], [4.116, 8.107, 10.696], [3.137, 3.019, 6.674], [5.168, 0.045, 8.218], [8.206, 8.943, 8.545], [1.454, 10.096, 10.119], [0.126, 0.5, 6.303], [1.202, 4.577, 5.784], [2.591, 0.856, 8.09], [1.355, 1.524, 15.062], [9.595, 8.329, 7.966], [6.825, 8.054, 6.227], [4.703, 6.969, 11.63], [2.78, 1.459, 6.589], [3.806, 0.675, 10.586], [8.992, 4.563, 5.982], [7.754, 5.925, 11.601], [10.44, 6.802, 5.992], [7.244, 1.982, 12.808], [10.389, 5.257, 6.465], [2.559, 10.362, 11.319], [3.793, 6.082, 8.601], [9.61, 8.453, 12.433], [9.473, 3.645, 10.03], [7.566, 1.015, 11.526], [3.939, 5.173, 5.489], [8.042, 10.459, 7.979], [7.034, 8.044, 7.856], [0.086, 0.824, 7.916], [4.993, 6.322, 7.558], [9.786, 8.22, 6.351], [7.77, 4.099, 6.972], [8.284, 8.97, 10.11], [9.235, 4.966, 9.191], [5.169, 0.156, 9.844], [6.305, 4.276, 6.314], [5.329, 0.082, 6.595], [10.216, 2.508, 10.916], [7.97, 1.132, 6.867], [10.423, 5.112, 8.099], [3.048, 8.856, 11.626], [2.506, 8.407, 17.421], [7.586, 5.411, 16.774], [5.871, 7.036, 22.48], [10.346, 7.051, 18.81], [1.88, 3.255, 17.999], [3.335, 10.369, 15.079], [3.426, 6.575, 14.805], [4.767, 10.46, 18.866], [8.633, 1.785, 20.718], [1.913, 8.782, 22.106], [4.5, 0.033, 21.007], [7.502, 2.55, 15.581], [9.747, 3.535, 21.007], [6.213, 5.279, 18.362], [5.911, 5.28, 20.524], [4.958, 8.743, 16.787], [10.093, 8.788, 16.889], [7.448, 6.984, 18.74], [8.312, 7.031, 22.532], [3.061, 0.033, 22.531], [3.384, 5.283, 20.719], [4.383, 1.832, 16.994], [0.62, 7.035, 22.478], [9.979, 3.531, 18.913], [5.871, 3.532, 22.482], [0.663, 8.781, 20.521], [3.061, 3.532, 22.534], [1.912, 5.282, 22.106], [8.312, 0.032, 22.531], [7.165, 8.782, 22.108], [1.03, 9.407, 14.582], [1.913, 1.781, 22.107], [4.868, 7.008, 18.744], [0.661, 5.283, 20.52], [1.908, 0.271, 18.067], [0.871, 8.929, 18.396], [4.934, 5.198, 16.769], [3.384, 1.784, 20.718], [8.635, 8.782, 20.717], [8.632, 5.284, 20.716], [8.856, 6.986, 17.188], [5.962, 0.562, 14.838], [7.216, 3.352, 18.256], [2.514, 5.63, 17.505], [8.312, 3.534, 22.534], [5.911, 1.775, 20.524], [3.815, 6.999, 16.712], [0.661, 1.774, 20.522], [3.526, 3.723, 16.899], [7.173, 0.271, 18.118], [7.164, 1.781, 22.108], [6.216, 8.721, 18.366], [3.604, 10.305, 16.959], [0.861, 5.094, 18.457], [0.573, 1.768, 18.399], [8.685, 3.646, 16.811], [4.498, 3.534, 21.011], [5.85, 1.812, 18.429], [3.061, 7.032, 22.532], [5.912, 8.781, 20.524], [9.958, 10.475, 18.87], [9.75, 0.034, 21.005], [7.164, 5.283, 22.109], [3.384, 8.783, 20.717], [0.621, 3.535, 22.476], [4.499, 7.035, 21.008], [5.871, 0.034, 22.48], [0.62, 0.033, 22.478], [9.519, 6.843, 14.984], [8.766, 10.362, 16.94], [10.067, 5.241, 17.041], [9.749, 7.034, 21.005], [7.33, 1.243, 14.436], [1.258, 5.454, 13.608], [7.623, 8.611, 16.86], [4.713, 3.62, 18.867], [8.619, 0.038, 14.946], [9.644, 1.78, 17.011], [0.988, 3.028, 14.024], [9.825, 8.854, 14.244], [9.981, 5.516, 13.995], [2.849, 3.996, 14.985], [8.751, 5.369, 12.796]]}, "structure_after_r2SCAN": {"cell_angstrom": [10.5, 10.5, 28.0], "elements": "O O O O Si O O Si O O O Si O O Si O O Si O O O O O O O O O O Si O Si O Si O O Si O Si O O O O Si O Si O O Si O O Si Si Si O O Si O O O O O Si Si O Si Si O Si Si Si O O O O O O O O O O O Hf Hf O Hf Hf O O O O O O O O O O O O O Hf O Hf O Hf O O O Hf O O O O Hf O O O O O Hf O Hf O Hf Hf Hf Hf Hf Hf Hf Hf O O O Hf Hf O O Hf O O O Hf O Hf V O O O O O Mg Mg V O O", "tags": "10111101010011110011001101001001100010001001010101010111000000010100100111211111222121211122212122222212121112221111221211211111212212222222111211111111111", "positions_angstrom": [[0.963, 2.032, 9.964], [8.316, 8.392, 5.644], [4.121, 4.374, 12.245], [2.228, 0.56, 12.714], [2.299, -0.101, 14.302], [0.37, 3.023, 12.224], [6.318, 6.711, 5.466], [3.374, 4.664, 13.67], [1.421, 1.264, 5.72], [6.48, 0.921, 10.458], [6.534, 1.057, 6.145], [5.37, 5.598, 6.157], [5.336, 9.022, 10.297], [4.369, 5.017, 9.711], [8.45, 8.545, 11.672], [9.983, 3.247, 14.5], [9.181, 1.003, 5.786], [1.27, 0.757, 9.017], [7.68, 9.869, 12.307], [9.064, 1.335, 11.089], [0.269, 9.429, 5.92], [5.67, 9.144, 5.952], [7.574, 7.234, 12.138], [3.406, 7.434, 9.395], [2.613, 5.385, 7.761], [6.577, 4.95, 11.28], [7.86, 4.992, 8.322], [8.038, 2.604, 7.502], [4.981, 5.246, 11.193], [3.978, 0.631, 5.92], [2.709, 4.539, 6.376], [8.931, 6.065, 10.324], [4.153, 8.012, 10.738], [3.137, 3.019, 6.674], [5.168, 0.045, 8.218], [8.206, 8.943, 8.545], [1.489, 10.108, 10.137], [0.126, 0.5, 6.303], [1.202, 4.577, 5.784], [2.591, 0.856, 8.09], [2.066, 1.229, 15.256], [9.595, 8.329, 7.966], [6.825, 8.054, 6.227], [4.756, 6.799, 11.58], [2.78, 1.459, 6.589], [3.868, 0.632, 10.583], [8.992, 4.563, 5.982], [7.953, 5.766, 11.599], [10.44, 6.802, 5.992], [7.256, 1.611, 13.048], [10.389, 5.257, 6.465], [2.63, 10.32, 11.289], [3.793, 6.082, 8.601], [9.936, 8.358, 12.102], [9.431, 3.614, 10.006], [7.608, 0.872, 11.634], [3.939, 5.173, 5.489], [8.042, 10.459, 7.979], [7.034, 8.044, 7.856], [0.086, 0.824, 7.916], [4.993, 6.322, 7.558], [9.786, 8.22, 6.351], [7.77, 4.099, 6.972], [8.21, 8.901, 10.112], [9.235, 4.966, 9.191], [5.224, 0.076, 9.845], [6.305, 4.276, 6.314], [5.329, 0.082, 6.595], [10.195, 2.501, 10.863], [7.97, 1.132, 6.867], [10.423, 5.112, 8.099], [3.106, 8.824, 11.663], [3.402, 7.645, 16.819], [8.411, 4.556, 16.284], [6.817, 6.224, 21.852], [11.238, 6.219, 18.236], [2.817, 2.513, 17.611], [3.767, 9.796, 14.556], [3.967, 5.962, 14.386], [5.692, 9.662, 18.196], [9.58, 0.973, 20.09], [2.86, 7.97, 21.478], [5.446, -0.779, 20.379], [7.784, 1.441, 15.851], [10.694, 2.723, 20.379], [7.05, 4.495, 17.798], [6.858, 4.468, 19.896], [5.845, 7.878, 16.165], [10.912, 7.884, 16.382], [8.318, 6.209, 18.174], [9.259, 6.219, 21.904], [4.007, -0.779, 21.903], [4.331, 4.471, 20.091], [5.145, 1.066, 16.481], [1.566, 6.223, 21.85], [10.875, 2.688, 18.262], [6.817, 2.72, 21.854], [1.61, 7.969, 19.893], [4.008, 2.72, 21.906], [2.859, 4.47, 21.478], [9.259, -0.78, 21.902], [8.112, 7.97, 21.48], [1.16, 9.33, 14.474], [2.86, 0.969, 21.478], [5.736, 6.213, 18.182], [1.608, 4.471, 19.892], [2.855, -0.557, 17.445], [1.776, 8.122, 17.798], [5.78, 4.412, 16.162], [4.33, 0.972, 20.09], [9.582, 7.97, 20.089], [9.579, 4.472, 20.088], [9.703, 6.146, 16.648], [6.368, -0.515, 14.84], [8.133, 2.669, 18.045], [3.402, 4.86, 17.028], [9.258, 2.722, 21.906], [6.858, 0.963, 19.896], [4.682, 6.202, 16.213], [1.607, 0.962, 19.894], [4.378, 2.936, 16.41], [8.129, -0.647, 17.728], [8.11, 0.969, 21.48], [7.113, 7.931, 17.764], [4.582, 9.512, 16.319], [1.736, 4.304, 17.864], [1.555, 0.958, 17.535], [9.488, 2.819, 16.556], [5.445, 2.722, 20.382], [6.83, 1.04, 17.716], [4.008, 6.22, 21.904], [6.858, 7.969, 19.896], [10.938, 9.703, 18.227], [10.696, -0.778, 20.377], [8.111, 4.471, 21.48], [4.33, 7.971, 20.089], [1.567, 2.723, 21.848], [5.446, 6.223, 20.379], [6.818, -0.778, 21.852], [1.567, -0.779, 21.85], [10.176, 6.045, 14.446], [9.631, 9.522, 16.465], [10.918, 4.41, 16.45], [10.696, 6.222, 20.377], [7.613, 0.404, 14.38], [1.729, 4.639, 13.498], [8.479, 7.783, 16.228], [5.627, 2.824, 18.23], [9.041, -0.596, 14.549], [10.345, 0.958, 16.449], [1.713, 2.444, 13.629], [10.387, 8.031, 13.877], [10.336, 4.548, 13.525], [3.574, 3.288, 14.544], [8.845, 4.847, 12.59]]}, "run_times": ["melt and quench of 2 cells with the learned potential PET-MAD, 64 runs (155 atoms): 1,816 to 5,618 s each on 4 vCPUs (AMD EPYC, Intel Xeon).", "r²SCAN relaxation, 128 runs (155 atoms): 90 to 798 s each on 16 vCPUs (AMD EPYC, Intel Xeon).", "HSE06 single point, 4 runs (155 atoms): 434 to 780 s each on 16 vCPUs (AMD EPYC)."]}